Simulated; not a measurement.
{"formula": "Na4Pd(PO4)2", "space_group": "C2/m", "property": "relaxed structure and formation energy", "method": {"name": "r²SCAN", "program": "dft", "known_error": "On oxides and halides in our tests, it missed measured formation enthalpies by 0.07 eV per atom and volumes by 1% on average. Its competing phases and elements may have used any of our builds. Put on one zero, their energies agreed within 0.13 meV per atom in nine of ten, but about one magnetic run in fifty ended in another state."}, "notes": ["The hull is built from a list of measured and predicted phases of these elements, in the same method. Most of those were relaxed by a learned potential and then loosely by DFT, which in a few left the potential's cell as it was.", "In our tests the cohesive energies of 22 transition metals missed by 0.4 eV per atom on average, and a compound carries its elements' errors in proportion.", "A label such as Na1 counts that element's sites, in the structure's order.", "The formation energy is relative to bcc Na, fcc Pd (ferromagnetic in r²SCAN, unlike the real metal; the moments lower that metal by about 10 meV per Pd atom), black P (measured enthalpies usually start from red P or else from white P, which lies higher) and O₂ molecules.", "Our list of phases has no other structure of this formula, so none was compared.", "In our tests on compounds of Rh, Ir, Pd, Pt or Au with oxygen or a halogen, the gap in r²SCAN was typically 30 to 50% narrower than HSE06's, which may itself be too wide."], "structure": {"cell": {"a": 8.701, "b": 7.01, "c": 6.359, "beta": 93.89}, "sites": [["Na", "4g", 0, 0.2492, 0], ["Na", "4i", 0.3428, 0, 0.3577], ["Pd", "2c", 0, 0, 0.5], ["P", "4i", 0.2292, 0, 0.8015], ["O", "4i", 0.1994, 0, 0.0338], ["O", "4i", 0.3993, 0, 0.7613], ["O", "8j", 0.1411, 0.1714, 0.6859]], "relaxed_in": "r²SCAN", "before_relaxation": {"source": "a calculated one from the Open Quantum Materials Database", "space_group": "P-1", "cell": {"a": 5.496, "b": 5.569, "c": 6.346, "alpha": 88.2, "beta": 86.36, "gamma": 78.03}, "sites": [["Na", "2i", 0.2605, 0.7614, 0.4958], ["Na", "2i", 0.3525, 0.3269, 0.1359], ["Pd", "1a", 0, 0, 0], ["P", "2i", 0.2155, 0.2478, 0.6973], ["O", "2i", 0.0513, 0.6839, 0.183], ["O", "2i", 0.1908, 0.2052, 0.4639], ["O", "2i", 0.3194, 0.9942, 0.8151], ["O", "2i", 0.379, 0.4313, 0.735]]}}, "values": {"formation_energy_eV_per_atom": -2.147, "energy_above_hull_meV_per_atom": 30, "cohesive_energy_eV_per_atom": 4.67, "band_gap_eV": 2.49, "gap_is_direct": false, "least_direct_gap_eV": 2.5, "density_g_per_cm3": 3.33, "volume_Å3_per_atom": 12.9, "magnetic_order": "none", "dimensions_of_bonding": 3, "is_polar": false, "nearest_neighbours_Å": {"P–O": 1.52, "Pd–O": 2.04, "Na–O": 2.33}, "neighbours": {"Na1": "6 O (2 at 2.45, 2 at 2.46 and 2 at 2.48 Å) [2 more O at 3.17 Å]", "Na2": "5 O (3 at 2.33, 1 at 2.42 and 1 at 2.58 Å) [2 more O at 3.06 Å]", "Pd": "4 O at 2.04 Å [PdO₄ square, angles 72 to 108°]", "P": "4 O (2 at 1.52 and 2 at 1.58 Å)", "O1": "1 P at 1.52 Å and 3 Na (1 at 2.33 and 2 at 2.46 Å)", "O2": "1 P at 1.52 Å and 4 Na (1 at 2.42, 2 at 2.45 and 1 at 2.58 Å)", "O3": "1 P at 1.58 Å, 1 Pd at 2.04 Å (P–O–Pd 94°) and 2 Na at 2.33 and 2.48 Å"}, "shortest_distances_of_other_pairs_Å": {"Na–Na": 3.18, "Na–Pd": 3.18}, "lowest_mixture_of_other_formulas": [{"formula": "Na4P2O7", "space_group": "P2_12_12_1", "share_of_atoms": 0.867, "formation_energy_eV_per_atom": -2.422, "structure_is_from": "the Materials Project"}, {"formula": "PdO", "space_group": "P4_2/mmc", "share_of_atoms": 0.133, "formation_energy_eV_per_atom": -0.586, "structure_is_from": "the Materials Project"}], "energy_above_that_mixture_meV_per_atom": 30}, "notes_on_the_results": {"notes": ["DFT reaches this structure both by itself and after a learned potential has taken the relaxation's first steps. No distortion of lower symmetry was looked for, except any that an order of spins or orbitals brings, so the crystal may be unstable against one.", "The crystal's relaxation began in space group P-1 with 15 atoms in the primitive cell, and ended within 0.03 Å of the higher symmetry of space group C2/m.", "Through its 6 O, Na1 shares edges with 4 Na and 2 P, and corners with 4 Na (Na–O–Na 114 to 131°), 2 Pd and 2 P. Through its 5 O, Na2 shares edges with 3 Na, and corners with 4 Na (Na–O–Na 114 to 131°), 2 Pd and 5 P. Through its 4 O, Pd shares edges with 2 P, and corners with 8 Na. Through its 4 O, P shares edges with 2 Na and 1 Pd, and corners with 7 Na.", "No moments survive from a start with parallel spins.", "The band gap is indirect, from the zone-boundary point k = (0.5, 0.5, −0.5) to the zone-boundary point k = (0, 0, 0.5). The least direct gap lies at the zone-boundary point k = (0, 0, 0.5). Here k is in the reciprocal axes of the conventional cell."]}, "run_times": {"relaxation_and_ground_state": ["The learned potential PET-MAD, first guess at the structure, which DFT may not use (15 atoms): 16 s on 4 vCPUs (AMD EPYC).", "r²SCAN single point, 2 runs (15 atoms, 48 k-points, spin-polarised): 20 s each on 4 vCPUs (Intel Xeon).", "r²SCAN relaxation, 3 runs (15 atoms): from 14 s (48 k-points, 8 steps) to 16 s (210 k-points, 2 steps) on 16 vCPUs, summing to 44 s.", "r²SCAN single point with band energies (15 atoms, 48 k-points, bands at 149 k-points): 11 s on 16 vCPUs (Intel Xeon).", "r²SCAN single point with band energies (15 atoms, 48 k-points, bands at 21 k-points): 13 s on 4 vCPUs (Intel Xeon).", "Together these used 19 vCPU-minutes."]}}